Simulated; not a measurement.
{"formula": "GdSn2", "space_group": "Cmcm", "property": "Bader charges", "method": {"name": "r²SCAN, with Bader's analysis of the density", "program": "our DFT code", "known_error": "In our tests on over 100 crystals, our DFT code's and VASP's mean charges of an element differed by 0.01 e in the median, and by about 0.3 e at most, in perchlorates, where our DFT code's match a calculation with all the electrons."}, "notes": ["Sites are numbered by element in the order of the structure's list, and are given only where an element's atoms differ by 0.05 e or more.", "A Bader charge is not an oxidation state: in a salt it's usually smaller, and in an alloy it also counts how the atoms share the space.", "Our own script averages the atoms' charges, and gives any maximum of the density on a bond between two like atoms of a non-metal or metalloid to those atoms.", "Electrons between the atoms, as in an electride, count as an atom's unless the density has a maximum there.", "The values leave out spin–orbit coupling.", "The remaining notes are on the crystal's structure and ground state.", "r²SCAN can choose the wrong magnetic order in a metal."], "caution": "The crystal's structure or ground state is in some doubt; see the notes after the results.", "structure": {"cell": {"a": 4.433, "b": 16.679, "c": 4.35}, "sites": [["Gd", "4c", 0, 0.1006, 0.25], ["Sn", "4c", 0, 0.4397, 0.25], ["Sn", "4c", 0, 0.7488, 0.25]], "relaxed_in": "r²SCAN", "starting_structure": "a calculated one from the Materials Project"}, "values": {"mean_charges_e": {"Gd": 1.39, "Sn": -0.7}, "charges_of_unlike_sites_e": {"Sn1": -0.88, "Sn2": -0.52}, "mean_basin_volumes_Å3": {"Gd": 19.5, "Sn": 30.5}}, "ground_state": {"method": "r²SCAN", "program": "our DFT code", "energy_above_hull_meV_per_atom": 0, "magnetic_order": "antiferromagnetic"}, "notes_on_the_results": {"notes": ["The remaining notes are on the crystal's structure and ground state.", "Learned potentials relaxed some other structures of this formula and put them higher, and DFT didn't calculate them, so one may still be lower."]}, "run_times": {"this_property": ["Our DFT code, r²SCAN single point with Bader charges (12 atoms, 288 k-points, spin-polarised): 67 s on 16 vCPUs (AMD EPYC)."]}}